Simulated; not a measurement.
{"material": "amorphous Si₀.₇Zr₀.₃O₂ on monolayer WS₂", "family": "amorphous insulators on monolayer channels", "design": {"channel": "WS2", "host": "Si", "guest": "Zr", "share": 0.3, "nitrogen": 0}, "what": "one periodic stack of amorphous Si₀.₇Zr₀.₃O₂ and monolayer WS₂, with two interfaces", "formula": "W12Zr12H8O84S24Si28", "method": "A stack is periodic, with one perfect trigonal prismatic sheet of 12 formula units between the two faces of a film of the insulator. The film was melted and quenched alone by the learned potential PET-MAD, with every mass set to 25 u, and four hydrogens on each face, which extra anions balance (two H₂O in an oxide). Restraints kept it within 21 Å, the anions apart, and each hydrogen on an anion near its face. That potential, with D3's dispersion, laid the sheet on the film and set the stack's height. Then r²SCAN+rVV10 relaxed its atoms for up to about eight steps at Γ, and r²SCAN at one other k-point lined up the sheet and the film's middle by the potentials at their atoms. The insulator's edges are medians over 6 cells of the glass alone, which PET-MAD quenched and r²SCAN relaxed. They are from PBE0 with 1/ε∞ of exact exchange, in one snapshot of PET-MAD's zero-point and 300 K vibrations. The sheet is cut from the 2H crystal, as r²SCAN+rVV10 relaxes that. Its edges are the free sheet's in HSE06, each moved as spin–orbit coupling moves r²SCAN's. The code is our DFT code, but for the crystal, the spin–orbit shifts and the glass's ε∞, which are VASP's.", "check_against_measurements": {"summary": "This method failed its check, against 20 barriers for holes by photoemission on MoS₂ and WS₂ of one or more layers. A change of insulator was 1.31 eV off (root mean square), where 0.5 was allowed and predicting no change gives 1.28. The values were 1.0 eV off, and the worst, one each of TiO₂ and ZnO, 2.5 eV. Three changes of channel on silica were 0.95 eV off, against 0.57. Six conduction edges by internal photoemission were from 0.4 eV too low to 1.4 eV too high. These figures are from before hydrogen was tethered to the anions in the melt. The channel's gap, which the barrier for electrons subtracts, is unchecked, as are the density, the permittivity and the bonds.", "properties": {}}, "caveats": ["The barriers rest on the dipoles of the film's faces, which the potential and the assumed amount of hydrogen set, and the standard errors leave that out. The potential feels no long-range field, and nothing keeps a film unpolarised. So a stack's barriers are for the film's middle, between faces whose own can differ by 2 eV. An insulator that is grown on a sheet may meet it quite differently, and its screening of the sheet's gap isn't included.", "A stack has a gap if r²SCAN gives it over 0.3 eV at its one k-point. The others are averaged in, and the mean is unsound if they are the majority.", "By our own rule, a cell is partly crystallised if its cations' strongest Bragg peak is over half a perfect crystal's. Glassy ones have 0.15 to 0.4 of it, and some lie between.", "The hybrid's gaps of these glasses can miss those of real films by about 2 eV either way. Silica's is 9.9 eV against a measured 8.9 (Afanas'ev and Stesmans, 2000).", "The quick quench leaves defects in some films, such as molecules of water, or silicon with under four anions."], "against_photoemission": "This very pair wasn't compared. In the check's SiO₂ on monolayer WS₂, the barrier for holes is 0.97 eV above one group's measured value. In the check's SiO₂ on multilayer WS₂, the insulator's conduction edge over the channel's valence edge is 0.59 eV above one group's measured value, and the barrier for holes is 0.85 eV above one group's measured value. This design may miss by another amount.", "this_stack": {"electron_barrier_ev": 2.267, "hole_barrier_ev": 3.837, "r2scan_gap_at_one_k_point_ev": 2.469}, "mean_of_all_stacks": {"electron_barrier_ev": 2.302, "hole_barrier_ev": 3.799, "percent_with_a_gap": 100.0}, "partly_crystallised": false, "strongest_bragg_peak_of_the_cations": 0.184, "closest_pair_across_without_hydrogen": {"atoms": "S–O", "angstrom": 3.0}, "hydrogens_on_no_anion": 0, "oxygens_with_two_or_more_hydrogens": 0, "silicons_with_under_four_anions": 0, "quench_ps": 13.8, "structure_from_learned_potential": {"lattice_angstrom": [[10.97, 0.0, 0.0], [-5.485, 9.5, 0.0], [0.0, 0.0, 27.461]], "sites_fractional": [["W", 0.1638, 0.6699, 0.0513], ["S", 0.8294, 0.3359, 0.9944], ["S", 0.8314, 0.3381, 0.108], ["W", 0.3293, 0.0025, 0.0518], ["S", 0.9975, 0.6703, 0.9944], ["S", 0.997, 0.6694, 0.108], ["W", 0.1632, 0.1694, 0.0512], ["S", 0.8315, 0.8371, 0.9949], ["S", 0.8296, 0.8358, 0.108], ["W", 0.3309, 0.5034, 0.0505], ["S", 0.9959, 0.1692, 0.9943], ["S", 0.997, 0.1708, 0.108], ["W", 0.4968, 0.8367, 0.0517], ["S", 0.1631, 0.5035, 0.994], ["S", 0.1652, 0.5031, 0.1072], ["W", 0.4955, 0.3358, 0.051], ["S", 0.1636, 0.0027, 0.9947], ["S", 0.163, 0.0036, 0.1085], ["W", 0.6628, 0.6706, 0.0508], ["S", 0.3296, 0.3353, 0.9938], ["S", 0.3299, 0.3369, 0.1077], ["W", 0.8301, 0.0034, 0.0515], ["S", 0.4977, 0.6719, 0.9939], ["S", 0.4965, 0.6692, 0.1078], ["W", 0.6639, 0.1705, 0.052], ["S", 0.331, 0.837, 0.9948], ["S", 0.3294, 0.8356, 0.1086], ["W", 0.8308, 0.5033, 0.051], ["S", 0.4966, 0.1682, 0.9953], ["S", 0.4968, 0.1711, 0.1084], ["W", 0.9976, 0.8365, 0.0516], ["S", 0.6637, 0.5034, 0.9942], ["S", 0.662, 0.5033, 0.1064], ["W", 0.997, 0.3368, 0.0511], ["S", 0.6631, 0.0044, 0.9955], ["S", 0.6639, 0.0037, 0.1088], ["O", 0.9499, 0.1998, 0.7645], ["Si", 0.7413, 0.531, 0.2635], ["Si", 0.4339, 0.8607, 0.5469], ["O", 0.1185, 0.9488, 0.5314], ["O", 0.2026, 0.1032, 0.4543], ["Si", 0.2049, 0.534, 0.3574], ["O", 0.1154, 0.3454, 0.6874], ["O", 0.7138, 0.7092, 0.5562], ["O", 0.6848, 0.3036, 0.3948], ["O", 0.0249, 0.9366, 0.3849], ["Zr", 0.1349, 0.7886, 0.5079], ["O", 0.0348, 0.8241, 0.8227], ["O", 0.5536, 0.0102, 0.3673], ["O", 0.3284, 0.8215, 0.5018], ["O", 0.7078, 0.0342, 0.8202], ["O", 0.2505, 0.9445, 0.3274], ["O", 0.0802, 0.1767, 0.5231], ["O", 0.3182, 0.352, 0.6312], ["Zr", 0.7188, 0.1686, 0.7714], ["O", 0.0295, 0.5004, 0.1986], ["O", 0.6299, 0.2551, 0.8076], ["O", 0.0431, 0.6459, 0.5592], ["Zr", 0.6953, 0.9753, 0.3244], ["O", 0.3373, 0.5133, 0.3409], ["Zr", 0.865, 0.8162, 0.3411], ["O", 0.129, 0.5375, 0.3066], ["Si", 0.9932, 0.6323, 0.6148], ["O", 0.7942, 0.9697, 0.48], ["O", 0.784, 0.5236, 0.2065], ["Si", 0.1798, 0.1084, 0.5122], ["O", 0.8707, 0.2719, 0.4516], ["Si", 0.6346, 0.1954, 0.5423], ["Si", 0.0432, 0.0969, 0.2615], ["O", 0.329, 0.2041, 0.5389], ["O", 0.6525, 0.9882, 0.6523], ["O", 0.6667, 0.6133, 0.7446], ["Si", 0.7104, 0.7701, 0.7609], ["O", 0.2886, 0.8466, 0.8023], ["O", 0.9892, 0.0417, 0.8302], ["O", 0.4789, 0.8215, 0.8594], ["O", 0.3434, 0.5575, 0.2338], ["Zr", 0.5359, 0.4558, 0.7038], ["O", 0.9878, 0.9944, 0.2125], ["O", 0.2212, 0.7945, 0.8844], ["O", 0.0649, 0.2507, 0.2499], ["O", 0.9267, 0.0155, 0.3043], ["Si", 0.755, 0.3343, 0.4464], ["O", 0.0555, 0.7262, 0.4437], ["O", 0.5863, 0.2711, 0.584], ["Si", 0.5527, 0.9057, 0.7004], ["O", 0.7415, 0.8575, 0.3913], ["O", 0.7246, 0.9108, 0.9012], ["Si", 0.2813, 0.7232, 0.642], ["O", 0.8358, 0.1837, 0.3587], ["Si", 0.3741, 0.884, 0.855], ["O", 0.8404, 0.7541, 0.4607], ["O", 0.3638, 0.1887, 0.8285], ["Si", 0.5087, 0.2049, 0.8492], ["O", 0.9184, 0.0765, 0.6759], ["O", 0.3924, 0.7971, 0.6863], ["O", 0.9965, 0.2855, 0.8539], ["O", 0.2459, 0.1747, 0.3632], ["O", 0.6811, 0.1018, 0.2799], ["Zr", 0.736, 0.2929, 0.6416], ["O", 0.5132, 0.7716, 0.5521], ["Si", 0.7455, 0.8267, 0.4487], ["O", 0.8938, 0.701, 0.6209], ["O", 0.631, 0.8371, 0.7301], ["Zr", 0.1382, 0.4561, 0.2442], ["Zr", 0.6522, 0.2309, 0.3264], ["O", 0.1592, 0.0468, 0.7636], ["O", 0.5617, 0.033, 0.7331], ["O", 0.0395, 0.5903, 0.8208], ["Si", 0.9521, 0.2555, 0.4003], ["Si", 0.1352, 0.7574, 0.8312], ["Si", 0.8888, 0.6537, 0.4322], ["O", 0.8999, 0.4683, 0.6294], ["O", 0.127, 0.7045, 0.6522], ["O", 0.8774, 0.698, 0.2768], ["Si", 0.2902, 0.1073, 0.3178], ["O", 0.8251, 0.5, 0.4587], ["Si", 0.5688, 0.6746, 0.5274], ["Si", 0.0377, 0.2023, 0.8143], ["O", 0.0825, 0.4116, 0.3904], ["Zr", 0.4491, 0.3635, 0.5793], ["O", 0.8815, 0.8665, 0.7567], ["Zr", 0.4801, 0.6203, 0.2889], ["O", 0.0248, 0.1641, 0.4156], ["O", 0.2612, 0.5678, 0.6316], ["O", 0.4653, 0.0482, 0.8694], ["O", 0.3933, 0.5217, 0.7029], ["O", 0.5444, 0.027, 0.5442], ["O", 0.5913, 0.7117, 0.4703], ["O", 0.5936, 0.5254, 0.2697], ["O", 0.2663, 0.6836, 0.3849], ["Si", 0.966, 0.2218, 0.7042], ["O", 0.8425, 0.6454, 0.3764], ["O", 0.8409, 0.0256, 0.5839], ["Si", 0.2852, 0.2031, 0.781], ["O", 0.2015, 0.2845, 0.7997], ["Si", 0.7926, 0.9747, 0.6379], ["O", 0.7478, 0.8123, 0.6458], ["O", 0.463, 0.5092, 0.5358], ["O", 0.3951, 0.2849, 0.7394], ["Si", 0.1235, 0.0949, 0.4034], ["O", 0.6696, 0.7739, 0.8177], ["O", 0.7908, 0.2353, 0.5617], ["Si", 0.6464, 0.8854, 0.8491], ["Si", 0.2715, 0.4479, 0.6633], ["Si", 0.0157, 0.9397, 0.7924], ["O", 0.629, 0.3362, 0.6845], ["O", 0.7602, 0.4179, 0.2937], ["O", 0.6864, 0.7865, 0.3026], ["O", 0.1936, 0.1063, 0.2724], ["O", 0.4586, 0.1938, 0.3103], ["O", 0.6118, 0.5348, 0.6299], ["O", 0.3419, 0.8293, 0.5962], ["Zr", 0.8851, 0.1311, 0.5222], ["Si", 0.7426, 0.6877, 0.6125], ["O", 0.5747, 0.3188, 0.8926], ["O", 0.6376, 0.2517, 0.4887], ["Zr", 0.366, 0.8611, 0.3478], ["O", 0.4682, 0.8055, 0.3021], ["O", 0.834, 0.2522, 0.7012], ["H", 0.7149, 0.5052, 0.1817], ["H", 0.9419, 0.5019, 0.2], ["H", 0.9078, 0.9903, 0.1967], ["H", 0.9079, 0.7544, 0.2474], ["H", 0.5337, 0.2864, 0.9243], ["H", 0.7887, 0.8757, 0.905], ["H", 0.0643, 0.5286, 0.8376], ["H", 0.9552, 0.2372, 0.884]]}, "structure_after_r2scan": {"lattice_angstrom": [[10.97, 0.0, 0.0], [-5.485, 9.5, 0.0], [0.0, 0.0, 27.461]], "sites_fractional": [["W", 0.1767, 0.6795, 0.0489], ["S", 0.8425, 0.346, 0.9917], ["S", 0.8442, 0.3473, 0.1062], ["W", 0.3425, 0.0124, 0.0496], ["S", 0.0103, 0.68, 0.9918], ["S", 0.0101, 0.6793, 0.1063], ["W", 0.1762, 0.1793, 0.0487], ["S", 0.845, 0.8472, 0.9921], ["S", 0.8426, 0.8459, 0.1061], ["W", 0.3438, 0.5134, 0.0481], ["S", 0.0092, 0.1795, 0.9914], ["S", 0.0102, 0.1808, 0.1058], ["W", 0.5101, 0.8466, 0.0493], ["S", 0.1765, 0.5136, 0.9912], ["S", 0.1784, 0.5128, 0.1054], ["W", 0.5085, 0.3452, 0.0485], ["S", 0.1767, 0.0122, 0.9919], ["S", 0.176, 0.0135, 0.1065], ["W", 0.6762, 0.6808, 0.0484], ["S", 0.3424, 0.3454, 0.9911], ["S", 0.3426, 0.3466, 0.1056], ["W", 0.843, 0.0133, 0.049], ["S", 0.5103, 0.6815, 0.9912], ["S", 0.5094, 0.6789, 0.1059], ["W", 0.6767, 0.1802, 0.0495], ["S", 0.3441, 0.8469, 0.9924], ["S", 0.3427, 0.8455, 0.1066], ["W", 0.8437, 0.5132, 0.0488], ["S", 0.5089, 0.1772, 0.9925], ["S", 0.5094, 0.1803, 0.1065], ["W", 0.0103, 0.8462, 0.0493], ["S", 0.6767, 0.5136, 0.9917], ["S", 0.6746, 0.5128, 0.1045], ["W", 0.0101, 0.347, 0.0486], ["S", 0.676, 0.0143, 0.9925], ["S", 0.6769, 0.0133, 0.1066], ["O", 0.9448, 0.198, 0.7655], ["Si", 0.7447, 0.5217, 0.2643], ["Si", 0.4276, 0.8588, 0.5472], ["O", 0.1149, 0.9433, 0.5334], ["O", 0.1984, 0.0975, 0.4561], ["Si", 0.2089, 0.5347, 0.3595], ["O", 0.109, 0.3427, 0.6881], ["O", 0.7092, 0.7087, 0.5563], ["O", 0.6836, 0.2993, 0.3935], ["O", 0.0201, 0.9312, 0.3871], ["Zr", 0.1299, 0.7818, 0.5093], ["O", 0.0331, 0.8263, 0.8227], ["O", 0.546, 0.0003, 0.3664], ["O", 0.3255, 0.821, 0.5011], ["O", 0.697, 0.023, 0.8193], ["O", 0.2459, 0.9344, 0.3281], ["O", 0.0751, 0.1713, 0.5241], ["O", 0.3191, 0.3517, 0.6346], ["Zr", 0.711, 0.1622, 0.7726], ["O", 0.0372, 0.5005, 0.2019], ["O", 0.6221, 0.2498, 0.8076], ["O", 0.0351, 0.6363, 0.5601], ["Zr", 0.6907, 0.9639, 0.3248], ["O", 0.332, 0.5018, 0.3412], ["Zr", 0.8646, 0.8096, 0.3415], ["O", 0.1502, 0.5684, 0.309], ["Si", 0.9837, 0.6252, 0.6156], ["O", 0.7927, 0.9651, 0.48], ["O", 0.7866, 0.5213, 0.2069], ["Si", 0.1751, 0.1027, 0.5139], ["O", 0.869, 0.2679, 0.4511], ["Si", 0.6297, 0.193, 0.5415], ["Si", 0.0429, 0.1015, 0.2652], ["O", 0.3233, 0.202, 0.541], ["O", 0.6469, 0.9888, 0.6515], ["O", 0.661, 0.611, 0.742], ["Si", 0.7002, 0.7654, 0.7602], ["O", 0.2914, 0.8535, 0.8047], ["O", 0.9811, 0.0386, 0.8313], ["O", 0.4731, 0.8203, 0.8643], ["O", 0.3492, 0.5537, 0.2353], ["Zr", 0.5247, 0.4516, 0.7029], ["O", 0.9899, 0.0186, 0.2127], ["O", 0.217, 0.7993, 0.8861], ["O", 0.0708, 0.2608, 0.2619], ["O", 0.9232, 0.0093, 0.306], ["Si", 0.7514, 0.3274, 0.4455], ["O", 0.0497, 0.7186, 0.4454], ["O", 0.5855, 0.2753, 0.5817], ["Si", 0.5465, 0.9047, 0.6996], ["O", 0.7382, 0.8496, 0.3917], ["O", 0.7207, 0.8962, 0.9], ["Si", 0.2726, 0.7179, 0.6417], ["O", 0.8284, 0.1716, 0.3597], ["Si", 0.3724, 0.8874, 0.8586], ["O", 0.8331, 0.745, 0.462], ["O", 0.3534, 0.1771, 0.8288], ["Si", 0.5025, 0.2037, 0.8497], ["O", 0.9104, 0.076, 0.6766], ["O", 0.3866, 0.7957, 0.6849], ["O", 0.9844, 0.2822, 0.8537], ["O", 0.2464, 0.1657, 0.3651], ["O", 0.6786, 0.0906, 0.2798], ["Zr", 0.7241, 0.2836, 0.6416], ["O", 0.5099, 0.7726, 0.5528], ["Si", 0.7411, 0.8202, 0.4491], ["O", 0.8891, 0.6996, 0.6206], ["O", 0.6259, 0.8362, 0.7284], ["Zr", 0.146, 0.4637, 0.2492], ["Zr", 0.6484, 0.2192, 0.3258], ["O", 0.1489, 0.047, 0.763], ["O", 0.5549, 0.0312, 0.7324], ["O", 0.0428, 0.5967, 0.8207], ["Si", 0.9491, 0.2505, 0.3994], ["Si", 0.136, 0.763, 0.8322], ["Si", 0.8827, 0.6458, 0.4334], ["O", 0.8864, 0.4625, 0.6314], ["O", 0.1179, 0.6963, 0.653], ["O", 0.8812, 0.6865, 0.2793], ["Si", 0.2872, 0.0978, 0.3188], ["O", 0.8185, 0.4917, 0.4598], ["Si", 0.5632, 0.6733, 0.5282], ["Si", 0.0307, 0.2, 0.8157], ["O", 0.0734, 0.4079, 0.3867], ["Zr", 0.4462, 0.3626, 0.5804], ["O", 0.8717, 0.8633, 0.7581], ["Zr", 0.4823, 0.6094, 0.2905], ["O", 0.0278, 0.1657, 0.4157], ["O", 0.2551, 0.5633, 0.6315], ["O", 0.4654, 0.0517, 0.8727], ["O", 0.3858, 0.5223, 0.7049], ["O", 0.5347, 0.0258, 0.5476], ["O", 0.5858, 0.7086, 0.4709], ["O", 0.5971, 0.5155, 0.2725], ["O", 0.2776, 0.679, 0.3909], ["Si", 0.9585, 0.221, 0.7053], ["O", 0.8379, 0.638, 0.3775], ["O", 0.8372, 0.0258, 0.5837], ["Si", 0.2773, 0.1997, 0.7823], ["O", 0.1955, 0.2816, 0.8025], ["Si", 0.7875, 0.9749, 0.6376], ["O", 0.7441, 0.813, 0.6456], ["O", 0.4559, 0.508, 0.5377], ["O", 0.3887, 0.2853, 0.7414], ["Si", 0.1215, 0.0899, 0.4047], ["O", 0.6487, 0.7613, 0.8159], ["O", 0.7852, 0.2319, 0.5612], ["Si", 0.6365, 0.8759, 0.8496], ["Si", 0.2657, 0.4461, 0.6648], ["Si", 0.0079, 0.9381, 0.7928], ["O", 0.6088, 0.3247, 0.6808], ["O", 0.7627, 0.4054, 0.2928], ["O", 0.6886, 0.7781, 0.3028], ["O", 0.1892, 0.1002, 0.2744], ["O", 0.4553, 0.1845, 0.3098], ["O", 0.6069, 0.536, 0.63], ["O", 0.3284, 0.8208, 0.5951], ["Zr", 0.8817, 0.1288, 0.5212], ["Si", 0.7383, 0.6877, 0.6126], ["O", 0.5706, 0.3289, 0.8891], ["O", 0.6316, 0.2395, 0.4866], ["Zr", 0.3603, 0.8466, 0.3474], ["O", 0.4701, 0.7943, 0.3036], ["O", 0.8272, 0.252, 0.7026], ["H", 0.7164, 0.5013, 0.1823], ["H", 0.9472, 0.4972, 0.1998], ["H", 0.9015, 0.0054, 0.201], ["H", 0.925, 0.7391, 0.25], ["H", 0.52, 0.3208, 0.9186], ["H", 0.8126, 0.9053, 0.8976], ["H", 0.07, 0.5342, 0.8354], ["H", 0.9745, 0.2593, 0.8879]]}, "definitions": "The barrier for holes is the channel's valence edge less the insulator's, and that for electrons is the insulator's conduction edge less the channel's. By our own rule, the glass's valence edge passes over one filled level for every 20 anions, which in oxides usually puts it 0.2 to 0.7 eV under the highest, and with nitrogen can put it further. Its conduction edge passes over up to as many empty levels that are spread over fewer than ten atoms.", "run_times": ["r²SCAN and HSE06 on the channel in our DFT code, 2 runs (3 to 12 atoms): 22 to 28 s each on 16 vCPUs (AMD EPYC, Intel Xeon).", "melt, quench and vibrations of the glass with PET-MAD, 6 runs (111 atoms): 1,100 to 2,789 s each on 4 vCPUs (AMD EPYC, Intel Xeon).", "r²SCAN relaxation of the glass in our DFT code, 6 runs (111 atoms): 137 to 367 s each on 16 vCPUs (AMD EPYC, Intel Xeon).", "levels of the glass in our DFT code, once with HSE06 and twice with dielectric-dependent PBE0, 6 runs (111 atoms): 236 to 490 s each on 16 vCPUs (AMD EPYC, Intel Xeon).", "melt and quench of the film with PET-MAD, 16 runs (132 atoms): 725 to 1,643 s each on 4 vCPUs (AMD EPYC, Intel Xeon).", "relaxation of the sheet on the film with PET-MAD and D3, 16 runs (168 atoms): 282 to 902 s each on 4 vCPUs (AMD EPYC, Intel Xeon).", "r²SCAN+rVV10 relaxation of the stack in our DFT code, 16 runs (168 atoms): 51 to 141 s each on 16 vCPUs (AMD EPYC, Intel Xeon)."]}